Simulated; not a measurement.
{"formula": "VAuGa", "space_group": "P4/nmm", "property": "optical response and colour of a metal", "method": {"name": "r²SCAN", "program": "dft", "known_error": "In our tests on 21 metals, its reflectance near 633 nm missed the measured one by 4 percentage points in the median, but by 19 to 28 in copper, TiN and AuAl₂, and in an earlier test by 38 in VN."}, "notes": ["The spectrum is that of independent particles, without local fields or spin–orbit coupling. The free electrons' damping isn't calculated, but taken as 0.1 eV. The transitions between bands are smeared by 0.1 eV, and their lifetimes, which would smooth peaks and dips, are left out.", "A reflectance is a flat surface's at normal incidence, and the colour is that of its mirror reflection in daylight. They and ε are means over polarisations. The film is free-standing and has that mean ε, and the sunlight is AM1.5G. The sphere is far smaller than the wavelength, and a value for a range is a mean over photon energy. The dip is the lowest clear local minimum from 390 to 750 nm, and its place is only rough.", "r²SCAN puts the filled d bands of Au too high, so any transitions from them begin too low, in a true metal by some tenths of an eV. These are the figures of the magnetic order that is given, and can change much with that order. The plasma energy and colour can be far off if the moments are false.", "The lowest plasmon is taken as the first energy at which ε₁ rises through zero with an ε₂ under 2, or under 5 if that zero is sharp. The strongest peak of energy loss can lie far higher. Over 8 eV ε₁ often grazes zero, so the plasmon can be many eV wide, and another zero could have counted. Its energy hasn't been tested against measurement."], "caution": "The crystal's structure or ground state is in some doubt; see the notes after the results.", "values": {"unscreened_plasma_energy_of_free_electrons_eV": 3.7, "least_unscreened_plasma_energy_over_polarisations_eV": 1.35, "polarisation_of_plasmon_and_onset": "across c", "lowest_plasmon_eV": 13.45, "interband_onset_eV": null, "reflectance_percent": {"450 nm": 55, "550 nm": 54, "633 nm": 53, "650 nm": 53}, "permittivity_at_633_nm": {"ε1": 11, "ε2": 25}, "dip_in_reflectance": {"wavelength_nm": 630, "reflectance_percent": 53}, "interband_ε2": {"0.5 eV": 38, "0.75 eV": 23, "1 eV": 18, "1.25 eV": 21, "1.5 eV": 30, "2 eV": 25, "3 eV": 24, "5 eV": 9.8}, "colour_CIELAB": {"L*": 78, "a*": 0, "b*": -2, "C*": 2}, "sunlight_absorbed_by_an_opaque_piece_percent": 44, "daylight_through_a_10_nm_film_percent": 17, "width_of_hyperbolic_range_eV": 0.07, "absorption_of_a_small_sphere_in_water_um2_per_um3": {"400 to 700 nm": 9.5, "700 to 1350 nm": 3.6}, "mean_interband_ε2_from_800_to_2500_nm": 24}, "structure": {"origin_choice": 2, "cell": {"a": 3.209, "c": 9.017}, "sites": [["V", "2c", 0.25, 0.25, 0.0664], ["Au", "2c", 0.25, 0.25, 0.3876], ["Ga", "2c", 0.25, 0.25, 0.7721]], "relaxed_in": "r²SCAN", "starting_structure": "a calculated one from the Alexandria database"}, "ground_state": {"method": "r²SCAN", "program": "dft", "energy_above_hull_meV_per_atom": 40, "magnetic_order": "antiferromagnetic"}, "notes_on_the_results": {"notes": ["The free electrons' plasma energy is 3.70 eV (4.4 across c and 1.4 along c). The plasmon is given for light polarised across c, where the crystal conducts best. That polarisation's ε₁ first rises through zero at 0.95 eV, but with an ε₂ of 27 that is too damped to count as a plasmon. The lowest zero that is sharp, or has little loss, is the plasmon at 13.45 eV.", "Up to 8 eV, the mean ε₂ of the transitions between bands has local peaks of 37 at 0.5 eV and 32 at 1.6 eV. For light polarised across c, the ε₂ of the transitions between bands is already over 1 at 0.3 eV, the lowest energy that is looked at, so no onset is given. A clear window, in which it stays under 1 just above the plasmon, is looked for only where the plasmon lies under 5 eV.", "At 633 nm, depending on the polarisation, it reflects 52% across c and 56% along c, a contrast of 4 points.", "The absorption of a small sphere of it in water has no strong, clear peak between 0.5 and 5 eV, but rises to 54 μm² per μm³ by 5 eV. The sphere's plasmon needs ε₁ near −3.5 and a small ε₂.", "From 0.3 eV, the lowest energy that is looked at, to 0.37 eV the crystal is hyperbolic: ε₁ is negative for one polarisation and positive for another, and in both larger in size than ε₂. The loss matters least at 0.30 eV, where ε is −132 + 87i across c and 26 + 11i along c. Its upper end is set by the negative ε₁, and just beyond it ε is −65 + 68i across c.", "The remaining notes are on the crystal's structure and ground state.", "Only some starts reach its moments, and DFT often gives such a metal moments that the real one lacks, so this one's may not be real.", "Against the structure on which the magnetic orders were first compared, the lowest one's relaxation strains the crystal by up to 1.2%."]}, "run_times": {"this_property": ["r²SCAN single point with independent-particle optics (6 atoms, 968 k-points, 484-point k-mesh for the optics, 85 bands, k·p interpolation between the k-points, spin-polarised): 2.0 min on 4 vCPUs (AMD EPYC)."]}}